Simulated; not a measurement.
{"formula": "EuPdP", "space_group": "P6_3/mmc", "property": "magnetic moments under pressure", "method": {"name": "r²SCAN, from cells of slightly less and more volume with the shape and atoms relaxed, at 0 K", "program": "dft", "known_error": "In our tests of r²SCAN on three strongly magnetic metals, the net moment's fall with pressure was within 12% of the measured one in two of them, but three times too small in YFe₂, and in 29 crystals whose d ln m/d ln V was 1 or more, another meta-GGA found no magnetic order in half, and typically differed by a factor of two in the rest."}, "notes": ["The remaining notes are on the crystal's structure and ground state.", "r²SCAN puts Eu's filled 4f levels too high, which narrows the gap of a compound of divalent Eu or closes it, and its volume can be 5% too small. It also binds trivalent Eu too weakly, by about 0.6 eV for each Eu atom beyond its usual error, in our test against measurement.", "r²SCAN can choose the wrong magnetic order in a metal."], "caution": "The crystal's structure or ground state is in some doubt; see the notes after the results.", "values": {"log_moment_slope_with_log_volume": 0.08, "hydrostatic_bulk_modulus_GPa": 84.8}, "structure": {"cell": {"a": 4.145, "c": 8.327}, "sites": [["Eu", "2a", 0, 0, 0], ["Pd", "2c", "1/3", "2/3", 0.25], ["P", "2d", "1/3", "2/3", 0.75]], "relaxed_in": "r²SCAN", "starting_structure": "a calculated one from the Materials Project"}, "ground_state": {"method": "r²SCAN", "program": "dft", "energy_above_hull_meV_per_atom": 0, "magnetic_order": "ferromagnetic", "kind_of_order_is_decided_in_this_method": false}, "notes_on_the_results": {"notes": ["With 2% less and more volume (steps of 0.02 in ln V), and the shape and atoms relaxed, in the same magnetic order, the pressure changes by +1.77 and −1.62 GPa, which is a bulk modulus of 84.8 GPa. Each 1% of volume changes a by 0.20% and c by 0.60%.", "The integral of the spin density's size, which is 2.33 μB per atom, changes by −0.16% when squeezed and by +0.17% when stretched, so d ln m/d ln V is 0.08. The net moment changes by −0.012 and +0.012 μB per formula unit.", "The remaining notes are on the crystal's structure and ground state.", "Learned potentials relaxed some other structures of this formula and put them higher, and DFT didn't calculate them, so one may still be lower.", "The magnetic order is undecided, since the lowest states are too close to rank with confidence."]}, "run_times": {"this_property": ["r²SCAN relaxation in a fixed cell, 5 runs (6 atoms, 864 k-points, spin-polarised, 1 step): 10 to 21 s each on 16 vCPUs, summing to 69 s."]}}